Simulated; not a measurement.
{"formula": "PbCo2(HPO3)3", "space_group": "Cm", "property": "lattice thermal conductivity", "of": {"temperature_K": 300}, "method": {"name": "the phonons' Boltzmann equation with three-phonon, four-phonon and isotope scattering but none by spins, and wave-like tunnelling between branches, on forces from r²SCAN+U", "program": "The DFT code, phono3py 4.13 and FourPhonon 1.3, with our own scripts for the force constants", "known_error": "In our tests near 300 K, some in PBEsol, crystals that were too anharmonic for this method or had imaginary modes came out at 0.3 to 4 times the measured value."}, "notes": ["The forces are those of the antiferromagnetic state that was calculated, at 0 K. Heat that the spins carry is left out, and so is their scattering of phonons. That scattering would lower the lattice's part, above all where the spins are disordered. In our test at 300 K, MnF₂, MnO and MnTe, and NiO and Fe₂O₃ with a U, came out at 0.7 to 1.4 times their measured conductivities, but Cr₂O₃ at 3.4 times.", "An element's sites are numbered in the order in which the structure lists them.", "Wavevectors q are in the reciprocal axes of the conventional cell.", "The vibrations are calculated without spin–orbit coupling, which can shift them with such heavy atoms.", "The remaining notes are on the crystal's structure and ground state.", "In our tests on oxides, the gap in r²SCAN with a U missed measured ones by 0.5 eV on average, and was about as often too wide as too narrow.", "r²SCAN+U can choose the wrong magnetic order, or give one to a crystal that really has none.", "With a U, an order of the d orbitals can distort a crystal far more than it really does."], "caution": "Some of these results are doubtful; see the notes after them.", "structure": {"cell": {"a": 9.234, "b": 5.329, "c": 9.027, "beta": 110.12}, "sites": [["Pb", "2a", 0, 0, 0], ["Co", "2a", 0.1275, 0, 0.3847], ["Co", "2a", 0.2406, 0, 0.7239], ["H", "2a", 0.4787, 0, 0.436], ["H", "2a", 0.5508, 0, 0.6505], ["H", "2a", 0.7778, 0, 0.3373], ["P", "2a", 0.4241, 0, 0.2713], ["P", "2a", 0.6064, 0, 0.8148], ["P", "2a", 0.8325, 0, 0.5021], ["O", "2a", 0.0087, 0, 0.5531], ["O", "2a", 0.2484, 0, 0.2227], ["O", "2a", 0.4686, 0, 0.8719], ["O", "4b", 0.205, 0.2645, 0.8712], ["O", "4b", 0.2681, 0.2604, 0.5511], ["O", "4b", 0.4892, 0.2399, 0.2245]], "relaxed_in": "r²SCAN+U (U = 2.3 eV on Co)", "starting_structure": "a measured one from the Crystallography Open Database"}, "values": {"conductivity_W_per_m_K": null}, "ground_state": {"method": "r²SCAN+U", "program": "dft", "energy_above_hull_meV_per_atom": 14, "magnetic_order": "antiferromagnetic"}, "notes_on_the_results": {"notes": ["Those differ slightly, which adds to the error of any difference between the runs, and can by itself fail a check.", "The conductivity isn't settled, since the calculation gives its phonons a mean width of 11.8% of their frequencies, which is too wide for the method, whose limit is 8%. That width may be the method's error, since the crystal has stiff bonds, with phonons up to 2553 cm⁻¹, and where such bonds swing, as in a molecular ion, this method can overstate four-phonon scattering. Without four-phonon scattering, whose calculated rates are unsure once they are so high, the mean width would be 6.5%. The fitted force constants give no imaginary phonon.", "The solution itself came to 1.17 W/(m K), as a mean over directions. That and the figures below may be far off, and count as no values. In our tests, crystals that were too anharmonic mostly came out at 0.4 to 0.9 times their measured conductivities, but CuI at 4 times. The force constants were fitted to the forces in 70 randomly displaced supercells, with Born charges found by perturbation theory with PBEsol+U, on the crystal as relaxed in that, with a U of 3.32 eV on Co.", "By direction, the solution came to 1.33 W/(m K) along a, 1.36 along b and 0.87 along c, and its principal values are 0.82, 1.33 and 1.36. The lowest lies 3° from the normal to a and b.", "The heat capacity is 2.21 MJ/(m³ K). In displacements as large as classical thermal motion's, the cubic forces are 14% of the harmonic ones. The strongest bonds set that figure, which says little of a loosely held atom. Over all the modes, most of which carry little heat, the phonons' widths are on average 11.8% of their frequencies, and would be 6.5% without four-phonon scattering. Four-phonon collisions make 29% of the scattering of those that carry the heat.", "Half of the heat is carried by phonons below 114 cm⁻¹, and nine tenths below 331, in a spectrum that reaches 2553 and whose widest gap runs from 1164 to 2512. Half is carried by free paths of over 1.4 nm, in modes that hold 4.5% of the heat capacity. Half is carried by phonons that are faster than 2.0 km/s, and half by those that live longer than 0.65 ps. These medians follow whichever modes still carry the heat, so more scattering can raise them.", "By frequency, in steps of 100 cm⁻¹ from zero, the shares of the heat are 39, 39, 10, 3, 2, 1 and 3%, with 4% above 700. By branch, counted from the lowest at each wavevector, the first 6 carry 9, 12, 1, 5, 6 and 15%, and the other 48 together 52%.", "These are the 8 modes with the largest shares of the heat on this mesh of 350 wavevectors, each with its number of equivalent wavevectors, its frequency, speed and lifetime, and their joint share: branch 1 at q = (0, 0, 1/5), ×2, 15 cm⁻¹, 2.0 km/s, 14 ps, 2.0%; branch 1 at q = (0, 1/7, 0), ×2, 18 cm⁻¹, 2.1 km/s, 9.4 ps, 1.8%; branch 1 at q = (1/5, 0, 0), ×2, 17 cm⁻¹, 2.4 km/s, 9.2 ps, 1.8%; branch 1 at q = (1/5, 0, −1/5), ×2, 24 cm⁻¹, 2.8 km/s, 3.5 ps, 1.0%; branch 2 at q = (0, 0, 1/5), ×2, 16 cm⁻¹, 1.9 km/s, 7.5 ps, 1.0%; branch 6 at q = (3/5, 2/7, −3/5), ×4, 112 cm⁻¹, 3.7 km/s, 1.5 ps, 1.0%; branch 2 at q = (1/5, 1/7, 1/5), ×4, 41 cm⁻¹, 2.1 km/s, 3.7 ps, 0.9%; branch 2 at q = (1/5, 0, 1/5), ×2, 34 cm⁻¹, 2.2 km/s, 6.5 ps, 0.9%. The modes nearest Γ also stand for the longer waves that the mesh misses, so their shares, and those of the lowest frequencies, depend on the mesh. The four-phonon rates are sampled at random, so the lifetime and share of a mode that is scattered mostly that way can be far off.", "It would be 38% higher without four-phonon scattering, the same with one isotope of each element, and 1% lower by relaxation times, which treat every collision as resisting the flow. Tunnelling between modes gives 54% of it, or 0.63 W/(m K), which is left out of the shares of the heat above. Our own correction for the longest sound waves, which phono3py's mesh samples poorly, gives 2% of the conductivity. In grains of 100 nm, whose walls scatter every phonon, it is 1.15 W/(m K), or 98% as much. That includes 0.63 W/(m K) of tunnelling, which was calculated again with the walls' scattering added to the modes' widths. Of the heat in those grains, tunnelling aside, half is carried below 114 cm⁻¹ and nine tenths below 334, and the lowest three branches carry 21%. With tunnelling, the conductivity within such a grain is 1.31 W/(m K) along a, 1.34 along b and 0.85 along c. Tunnelling isn't calculated again for the mean values without four-phonon scattering and with one isotope of each element, but is held at 0.63 W/(m K).", "By the fitted force constants, the lowest optical mode at Γ is 39 cm⁻¹, with 80% of its kinetic energy on O (38% on O4 and 37% on O3) and 14% on Pb; and the lowest mode of the waves that double the cell, at q = (1, 0, 1/2), is 29 cm⁻¹, moving the atoms mostly along b, with 87% of its kinetic energy on Pb and 11% on O. Under 40 cm⁻¹ the fit can be off by tens of cm⁻¹, and can hide a weak instability. A mode can be low because its atoms are heavy, so these shares needn't show which atom is held most loosely.", "At 300 K its phonons are strongly damped. Heat then also shifts their frequencies, which is left out, and can change the value by a third or more. The widths and the four-phonon share may be too high, and the conductivity too low, since the crystal has stiff bonds, with phonons up to 2553 cm⁻¹, and where such bonds swing, as in a molecular ion, this method can overstate four-phonon scattering. Hydrogen's zero-point motion is large, and its effect on the force constants is left out. In our test, r²SCAN gave LiH 1.5 times its measured conductivity, and NaH 3 times a pressed pellet's.", "A separate calculation of its harmonic spectrum, by frozen waves, found no imaginary mode at its own wavevectors.", "The remaining notes are on the crystal's structure and ground state.", "The crystal's structure is within 0.1 Å of space group R3m.", "The crystal's relaxation began in space group R3m with 18 atoms in the primitive cell, and didn't keep that symmetry.", "The lowest calculated mixture of competing phases rests on the fitted energy of Co, with which that metal's compounds are usually off by 0.1 eV for each of its atoms, and seldom by over 0.3. Alloys and other metal-rich compounds of Co are left out in r²SCAN+U, and one of them might lower the mixture."]}, "run_times": {"this_property": ["Drawing of randomly displaced supercells: 5 s on 4 vCPUs (AMD EPYC).", "r²SCAN+U single point, with its SCF unconverged, 8 runs (spin-polarised): from 17 min (144 atoms, 4 k-points) to 89 min (180 atoms, 6 k-points) on 16 vCPUs (AMD EPYC), summing to 4.2 h.", "r²SCAN+U single point, 8 runs (spin-polarised): from 27 min (180 atoms, 2 k-points) to 53 min (180 atoms, 4 k-points) on 32 vCPUs, summing to 5.3 h.", "r²SCAN+U single point, 2 runs (spin-polarised): 13 min (108 atoms, 2 k-points) and 17 min (180 atoms, 1 k-point) on 16 vCPUs (AMD EPYC).", "r²SCAN+U single point, 63 runs (spin-polarised): from 34 s (108 atoms, 2 k-points) to 15 min (180 atoms, 6 k-points) on 16 vCPUs (AMD EPYC), summing to 4.1 h.", "r²SCAN+U single point (144 atoms, 3 k-points, spin-polarised): 2.8 min on 32 vCPUs (AMD EPYC).", "PBEsol+U single point, 2 runs (36 atoms, 24 k-points, spin-polarised): 40 to 42 s each on 4 vCPUs (AMD EPYC).", "PBEsol+U search for the lowest filling of the orbitals (36 atoms, 9 k-points, spin-polarised, light settings): 95 s on 4 vCPUs (AMD EPYC).", "PBEsol+U relaxation, 2 runs (36 atoms, spin-polarised): 61 s (108 k-points, 2 steps) and 73 s (24 k-points, 9 steps) on 16 vCPUs (AMD EPYC).", "PBEsol+U single point with band energies, 2 runs (36 atoms, 108 k-points, spin-polarised): 56 s (bands at 24 k-points) and 64 s (bands at 44 k-points) on 16 vCPUs (AMD EPYC).", "PBEsol+U DFPT permittivity and Born charges with their ground state (36 atoms, 36 k-points, 48-point k-mesh for the field's response in a reduced basis, spin-polarised): 9.2 min on 16 vCPUs (AMD EPYC).", "phono3py and FourPhonon, phonon Boltzmann transport with three-phonon scattering and randomly sampled four-phonon processes, after a fit of force constants to given forces (18 atoms, 350 three-phonon q-points): 11 min on 16 vCPUs (Intel Xeon).", "Together these used 320 vCPU-hours."]}}